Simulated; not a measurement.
{"formula": "RbSrPS4", "space_group": "P2_1/m", "property": "effective masses", "method": {"name": "r²SCAN+rVV10 without spin–orbit coupling or phonons, as the bare bands' conductivity masses, averaged over each edge's carriers at 300 K", "program": "The DFT code and BoltzTraP2 26.3.1", "known_error": "In our tests against HSE06 with spin–orbit coupling, r²SCAN's mean masses were 8% off for the electrons of 12 semiconductors and 13% off for the holes of nine, which were mostly too light."}, "notes": ["A carrier's mass is the harmonic mean over directions.", "The distance to the next band is the least at one k-point, among the states within 0.1 eV of the edge.", "Coordinates of k are in the reciprocal axes of the conventional cell.", "The remaining notes are on the crystal's structure and ground state.", "The gap in r²SCAN+rVV10 is typically 20 to 30% too narrow, by our tests."], "structure": {"cell": {"a": 6.492, "b": 6.689, "c": 9.025, "beta": 108.52}, "sites": [["Rb", "2e", 0.1984, 0.25, 0.4222], ["Sr", "2e", 0.2755, 0.25, 0.9597], ["P", "2e", 0.6905, 0.25, 0.8031], ["S", "2e", 0.8565, 0.25, 0.0392], ["S", "2e", 0.8927, 0.25, 0.6713], ["S", "4f", 0.5072, 0.5045, 0.2428]], "relaxed_in": "r²SCAN+rVV10", "starting_structure": "a calculated one from the Alexandria database"}, "values": {"electron_mass_mₑ": 0.84, "electron_masses_by_direction_mₑ": {"along b": 0.6, "at 13° from c": 0.92, "at 13° from the normal to the bc plane": 1.2}, "electron_density_of_states_mass_mₑ": 0.84, "effective_density_of_conduction_states_at_300_K_per_cm3": 1.9e+19, "conduction_bottom_at": "zone-boundary point k = (0.5, 0, 0)", "distance_to_the_next_conduction_band_eV": 0.37, "hole_mass_mₑ": 1.4, "hole_masses_by_direction_mₑ": {"along b": 0.49, "at 2° from a": 6.5, "at 2° from the normal to the ab plane": 44}, "hole_density_of_states_mass_mₑ": 4.4, "effective_density_of_valence_states_at_300_K_per_cm3": 2.3e+20, "valence_top_at": "zone-boundary point k = (0.5, 0, 0)", "distance_to_the_next_valence_band_eV": 0.12}, "ground_state": {"method": "r²SCAN+rVV10", "program": "dft", "energy_above_hull_meV_per_atom": 0, "magnetic_order": "none"}, "run_times": {"this_property": ["r²SCAN+rVV10 single point with band energies, 5 runs (14 atoms, 24 k-points): from 10 s (bands at 48 k-points) to 15 s (bands at 320 k-points) on 16 vCPUs (AMD EPYC), summing to 60 s.", "r²SCAN+rVV10 single point with band energies (14 atoms, 24 k-points, bands at 1 k-point): 14 s on 4 vCPUs (Intel Xeon).", "BoltzTraP2, band interpolation and Boltzmann transport (14 atoms, 7 bands, 490 irreducible k-points): 6 s on 4 vCPUs (Intel Xeon).", "Together these used 17 vCPU-minutes."]}}